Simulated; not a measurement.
{"subject": "Diffusion of one Ge adatom on bare Ge(100), with buckled dimers (p(2×2))", "series": ["Adatoms on bare Ge(100), with buckled dimers (p(2×2)), in which the adatom changes", "Ge adatoms on bare faces of compounds and semiconductors, in which the substrate changes"], "substrate": "The cell has Ge₅₆H₁₆ and one adatom, in 11.31 × 11.31 Å at 90°, and is 25.2 Å high. The slab was cut from the bulk crystal, with 7 atomic layers and an H-capped back. The lowest 2 layers and their H are held. Its lattice constants are r²SCAN+rVV10's. The p(2×2) buckling stands in for the real face's closely related c(4×2). The clean slab was relaxed in each semilocal method, also from one random shake, after which it distorted by up to 0.13 Å in PBEsol (which lowers the cell by 0.02 eV). Each method keeps its own lowest structure, and the others' began from r²SCAN+rVV10's.", "method": {"r²SCAN+rVV10": "Plane-wave PAW in the DFT code, with a cutoff of 510 eV (the middle of a smooth one), 2 × 2 k-points shifted off Γ, Gaussian smearing of 0.01 eV extrapolated to zero, and a dipole correction. Spin is collinear, with a free moment. Each site and saddle is converged to 0.03 eV/Å on DFT's own forces, and each saddle's DFT curvature along its path is negative or nearly zero, unless a doubt says otherwise. Forces had an SCF tolerance of 1e-6 eV an atom, which is looser than the default. Each energy had the default, and the program's search for lower electronic states.", "rev-vdW-DF2": "Converged in the same way in the same cell, with a cutoff of 510 eV. Its points began at r²SCAN+rVV10's, and it had no search of its own for other sites or paths.", "PBEsol": "Converged in the same way in the same cell, with a cutoff of 510 eV. Its points began at r²SCAN+rVV10's, and it had no search of its own for other sites or paths.", "HSE06+D3(BJ)": "Single points on r²SCAN+rVV10's structures, at 510 eV, with the search for lower electronic states. D3 has its published weights, under which its coefficients can jump along a path, so the barriers are HSE06's without it. Only each route's highest saddle was repeated.", "search": "The learned potential PET-MAD-S v1.6.0, corrected to this case's 151 r²SCAN+rVV10 points, proposed the structures. From 19 unlike places it found 4 sites and traced 16 paths between sites. Exchange with the surface's atoms isn't covered. Every energy here is DFT's, but which sites a saddle joins, and the stability of each point in other directions, rest on that corrected potential. One more round let routes stop at minima beneath the surface that lie above the lowest site, and gave no clearly lower route on the corrected potential.", "left_out": "The energies have no zero-point or thermal part, and no spin–orbit coupling. The cell is neutral, and the surface has no defects but those named."}, "known_errors": ["Against 87 measured barriers on flat faces, mostly of metals, r²SCAN+rVV10's median error is 26% (0.08 eV), more often too high than too low, which misses our mark of 20%. Between cases that share an adatom or a substrate and differ by over 0.1 eV, it has the right order in 169 of 186 pairs, with a mean error of 47% of the mean difference. The measurements have errors too, and those of different laboratories sometimes differ severalfold. Only 9 of them aren't on metals (Ge(001), Si(001), TiO2(110), graphene), and there the median error is 31% (0.09 eV), or 26% in PBEsol.", "Against 26 measured adsorption energies of metal atoms, nearly all on metals, r²SCAN+rVV10's median error is 26% (0.53 eV; always guessing the measured median gives 15%), and it binds too strongly in 21. That misses our mark of 10%.", "A harder search from other starts, begun on another potential, was made for 19 random cases of this sort (4 slower ones, on the less symmetric faces above all, had not ended, and may do worse). It changed 1 of 18 barriers by over 0.03 eV (+0.12 eV), and 3 more had a value in only one of the searches. Rearranged structures are only met by chance, and it met one over 0.1 eV below the usual search's lowest in 4 of those cases. In one its lowest site was 0.1 eV (3%) lower.", "Thicker or wider slabs of this sort weren't tried with an adatom."], "meanings": "An adsorption energy is from the clean slab and the free atom, and is negative where the atom binds. A barrier for hopping is the highest saddle on the lowest route that was found from the adatom's lowest site to a copy of it, less that site's energy. A structure counts as rearranged, and not as a site, if an atom of the slab has left its place, or if the adatom lies over 2 Å below where it would touch the slab from above (by covalent radii).", "energies_eV": {"barrier for hopping, in the easiest direction": {"r²SCAN+rVV10": 0.497, "rev-vdW-DF2": 0.389, "PBEsol": 0.367, "HSE06": 0.511}, "barrier for hopping, in any other direction": {"r²SCAN+rVV10": 1.061, "rev-vdW-DF2": 0.811, "PBEsol": 0.986, "HSE06": 1.185}, "adsorption energy": {"r²SCAN+rVV10": -3.444, "rev-vdW-DF2": -3.34, "PBEsol": -3.6, "HSE06+D3(BJ)": -3.379}}, "agreement_between_methods": ["The barrier for hopping spans 0.144 eV among these 4 methods, or 33% of their mean size.", "The adsorption energy spans 0.260 eV among these 4 methods, or 8% of their mean size.", "They agree on the sign of each energy that more than one of them gives."], "rates_per_second": {"about": "At 25, 100, 250 and 400 °C, for crossing one copy of that saddle from the site that its barrier counts from, by transition-state theory with no tunnelling or recrossing. Every method takes r²SCAN+rVV10's prefactors, which treat the adatom alone, on a held slab, as a quantum harmonic oscillator. The prefactors haven't been checked against measurements, and an error of 0.1 eV in a barrier changes a rate 49-fold at 25 °C and 5.6-fold at 400 °C.", "hopping, in the easiest direction": {"prefactor": "3.2e12, 3.1e12, 3.1e12, 3.1e12 (from vibrations of 2.7, 3.9 and 5.4 THz at the site, and 3.6 and 5.1 THz across the saddle)", "r²SCAN+rVV10": "1.3e4, 6.1e5, 5.1e7, 5.9e8", "rev-vdW-DF2": "8.4e5, 1.8e7, 5.6e8, 3.8e9", "PBEsol": "2.0e6, 3.5e7, 9.1e8, 5.6e9", "HSE06": "7.3e3, 3.9e5, 3.7e7, 4.7e8", "fastest_over_slowest": "2.7e2, 88, 24, 12"}, "hopping, in any other direction": {"prefactor": "3.2e12, 3.1e12, 3.1e12, 3.1e12 (assumed to be that for hopping in the easiest direction, so these rates may be tenfold off or more)", "r²SCAN+rVV10": "3.7e-6, 1.5e-2, 1.9e2, 3.6e4", "rev-vdW-DF2": "6.2e-2, 3.5e1, 4.8e4, 2.7e6", "PBEsol": "6.8e-5, 1.5e-1, 9.9e2, 1.3e5", "HSE06": "2.9e-8, 3.1e-4, 1.2e1, 4.2e3", "fastest_over_slowest": "2.1e6, 1.1e5, 4.0e3, 6.3e2"}}, "routes_in_r²SCAN+rVV10": {"barrier for hopping, in the easiest direction": "The route runs along the dimer rows. On the corrected potential the route has 10 moves, of 2.0, 2.0, 3.0, 1.7, 3.0, 2.0, 2.0, 3.0, 1.7 and 3.0 Å, and advances by (5.7, 5.7) Å.", "barrier for hopping, in any other direction": "The route runs across the dimer rows. On the corrected potential the route has 4 moves, of 2.7, 2.7, 0.0 and 3.0 Å, and advances by (-5.7, 5.7) Å. A move of under 0.3 Å is the surface's own rearrangement, such as a dimer's flip."}, "sites_and_saddles_in_r²SCAN+rVV10": {"lowest site": {"nearest_neighbours_A": "1 Ge at 2.48, 2 Ge at 2.58", "height_over_the_clean_slab's_outermost_atom_A": 0.55, "most_displaced_atom_of_the_slab": "Ge, by 0.49 Å", "adatom's_Bader_charge_e": 0.19, "adatom's_Hirshfeld_moment_muB": 0.0, "highest_filled_and_lowest_empty_level_at_the_sampled_k_points_from_the_vacuum_eV": {"r²SCAN+rVV10": [-4.95, -4.5], "HSE06+D3(BJ)": [-5.03, -4.27]}, "atoms_around_the_adatom_A": "Ge 0.00 0.00 0.00; Ge -2.30 -0.11 -0.92; Ge -0.37 0.66 -2.46; Ge 0.48 2.40 -0.80; Ge 1.12 -0.88 -3.63; Ge 2.44 -2.37 -2.15"}, "saddle of the hop in the easiest direction": {"energy_over_the_lowest_site_eV": 0.497, "nearest_neighbours_A": "1 Ge at 2.42, 1 Ge at 2.63, 1 Ge at 2.89", "height_over_the_clean_slab's_outermost_atom_A": 0.89, "most_displaced_atom_of_the_slab": "Ge, by 0.87 Å", "adatom's_Bader_charge_e": 0.21, "adatom's_Hirshfeld_moment_muB": 0.0, "highest_filled_and_lowest_empty_level_at_the_sampled_k_points_from_the_vacuum_eV": {"r²SCAN+rVV10": [-4.92, -4.39], "HSE06+D3(BJ)": [-5.0, -4.17]}, "adatom's_rough_share_of_the_motion_along_the_path": 0.74, "atoms_around_the_adatom_A": "Ge 0.00 0.00 0.00; Ge 1.25 1.26 -1.64; Ge -1.71 -1.35 -1.48; Ge 0.32 -0.69 -2.78; Ge -0.74 2.84 -0.95; Ge -3.56 0.32 -0.92; Ge -2.48 1.94 -2.50"}, "saddle of the hop in another direction": {"energy_over_the_lowest_site_eV": 1.061, "nearest_neighbours_A": "1 Ge at 2.45, 1 Ge at 2.66", "height_over_the_clean_slab's_outermost_atom_A": 0.53, "most_displaced_atom_of_the_slab": "Ge, by 0.79 Å", "adatom's_Bader_charge_e": 0.21, "adatom's_Hirshfeld_moment_muB": 0.32, "highest_filled_and_lowest_empty_level_at_the_sampled_k_points_from_the_vacuum_eV": {"r²SCAN+rVV10": [-4.82, -4.55], "HSE06+D3(BJ)": [-4.85, -4.35]}, "adatom's_rough_share_of_the_motion_along_the_path": 0.27, "atoms_around_the_adatom_A": "Ge 0.00 0.00 0.00; Ge -0.38 2.26 -0.85; Ge -1.41 0.28 -2.24; Ge 3.08 -1.44 -0.82; Ge 1.43 -2.61 -2.19; Ge 0.03 -1.18 -3.59; Ge -3.59 -0.45 -1.37; Ge 1.39 3.23 -2.25"}}, "clean_surface": {"band_edges_on_a_Γ_centred_2x2_mesh_from_the_vacuum_eV": {"r²SCAN+rVV10": [-4.95, -4.65], "HSE06+D3(BJ)": [-5.05, -4.41]}, "the_same_at_the_k_points_of_the_adatom's_runs,_which_can_miss_the_edges": {"r²SCAN+rVV10": [-5.0, -4.58], "HSE06+D3(BJ)": [-5.1, -4.34]}}, "free_atom": {"moment_muB": {"r²SCAN+rVV10": 2.0, "rev-vdW-DF2": 2.0, "PBEsol": 2.0, "HSE06+D3(BJ)": 2.0}}, "run_times": ["r²SCAN+rVV10 relaxation of a clean slab (72 atoms): 146 s on 16 vCPUs (AMD EPYC).", "search for sites and paths on the learned potential PET-MAD-S v1.6.0 (73 atoms): 442 s on 8 vCPUs (Intel Xeon).", "r²SCAN+rVV10 single points that steer the search in the DFT code, 21 runs (73 atoms): 132 to 305 s each on 16 vCPUs (AMD EPYC).", "search for sites and paths on the learned potential PET-MAD-S v1.6.0, corrected to the DFT points so far, 14 runs (73 atoms): 230 to 1,158 s each on 8 vCPUs (AMD EPYC, Intel Xeon).", "r²SCAN+rVV10 points that settle a minimum, and its search for lower states, in the DFT code (73 atoms): 287 s on 16 vCPUs (AMD EPYC).", "r²SCAN+rVV10 points that settle a saddle, and its search for lower states, in the DFT code, 8 runs (73 atoms): 310 to 3,851 s each on 16 vCPUs (AMD EPYC).", "r²SCAN+rVV10 single point of a clean slab, with the search for lower states, in the DFT code (72 atoms): 133 s on 16 vCPUs (AMD EPYC).", "r²SCAN+rVV10 states of a free atom in the DFT code (1 atoms): 141 s on 8 vCPUs (AMD EPYC).", "r²SCAN+rVV10 single point of a clean slab, for its band edges, in the DFT code (72 atoms): 8 s on one H100.", "rev-vdW-DF2 relaxation of a clean slab, 2 runs (72 atoms): 37 to 147 s each on 16 vCPUs (AMD EPYC).", "rev-vdW-DF2 single point of a clean slab, with the search for lower states, in the DFT code (72 atoms): 95 s on 16 vCPUs (AMD EPYC).", "rev-vdW-DF2 states of a free atom in the DFT code (1 atoms): 90 s on 8 vCPUs (AMD EPYC).", "rev-vdW-DF2 points that settle a minimum, and its search for lower states, in the DFT code (73 atoms): 169 s on 16 vCPUs (AMD EPYC).", "rev-vdW-DF2 points that settle a saddle, and its search for lower states, in the DFT code, 4 runs (73 atoms): 265 to 606 s each on 16 vCPUs (AMD EPYC).", "PBEsol relaxation of a clean slab, 2 runs (72 atoms): 24 to 127 s each on 16 vCPUs (AMD EPYC).", "PBEsol single point of a clean slab, with the search for lower states, in the DFT code (72 atoms): 81 s on 16 vCPUs (AMD EPYC).", "PBEsol states of a free atom in the DFT code (1 atoms): 46 s on 8 vCPUs (AMD EPYC).", "PBEsol points that settle a minimum, and its search for lower states, in the DFT code (73 atoms): 136 s on 16 vCPUs (AMD EPYC).", "PBEsol points that settle a saddle, and its search for lower states, in the DFT code, 4 runs (73 atoms): 286 to 481 s each on 16 vCPUs (AMD EPYC).", "HSE06+D3(BJ) single point of a clean slab, with the search for lower states, in the DFT code (72 atoms): 41 s on one H200.", "HSE06+D3(BJ) states of a free atom in the DFT code (1 atoms): 131 s on 8 vCPUs (Intel Xeon).", "HSE06+D3(BJ) single point of a clean slab, for its band edges, in the DFT code (72 atoms): 12 s on one H200.", "HSE06+D3(BJ) single points, with the search for lower states, in the DFT code (73 atoms): 117 s on one H200.", "search for sites and paths on the learned potential PET-MAD-S v1.6.0, corrected to the DFT points so far, 2 runs (73 atoms): 515 to 593 s each on 16 vCPUs (AMD EPYC).", "r²SCAN+rVV10 points that settle a saddle, and its search for lower states, in the DFT code, 5 runs (73 atoms): 47 to 176 s each on one H100.", "r²SCAN+rVV10 single points that steer the search in the DFT code (73 atoms): 14 s on one H100.", "r²SCAN+rVV10 single points for the adatom's vibrations in the DFT code, 2 runs (73 atoms): 17 to 25 s each on one H100.", "rev-vdW-DF2 points that settle a saddle, and its search for lower states, in the DFT code, 2 runs (73 atoms): 36 to 40 s each on one H100.", "PBEsol points that settle a saddle, and its search for lower states, in the DFT code, 2 runs (73 atoms): 45 to 46 s each on one H100.", "HSE06+D3(BJ) single points, with the search for lower states, in the DFT code (73 atoms): 102 s on one H100."]}